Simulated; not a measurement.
{"formula": "Cu2ZnSiTe2S2", "space_group": "Fmm2", "property": "large polarons", "method": {"name": "r²SCAN, by Fröhlich's model and Feynman's solution of it, from the band masses, the Born charges and the vibrations at Γ", "program": "dft", "known_error": "In our tests on six simple semiconductors and halides, the electrons' coupling lay within 20% of the value that follows from measurements in five (listed by Devreese, arXiv:cond-mat/0004497) and was half of it in CuCl (whose measured phonon we took from memory), and holes, edges of d or f bands and compounds of Pb, Bi or Po weren't tested."}, "notes": ["Spin–orbit coupling is left out. Where an edge is made of the levels of Te, other than s levels, it can change that carrier's mass severalfold, and the other values change with the mass.", "Masses are in electron masses, at the polar phonons' energy from each band edge, and α is the Fröhlich coupling. The model leaves out short-range forces, which can trap a carrier whatever its α.", "Here k is in the reciprocal vectors of the cell that is given.", "The remaining notes are on the crystal's structure and ground state.", "r²SCAN puts Cu's and Ag's filled d levels too high, so such a compound's gap is typically 0.6 to 1.1 eV too narrow, and can close."], "caution": "Some of these results are doubtful; see the notes after them.", "structure": {"cell": {"a": 7.853, "b": 8.047, "c": 11.154}, "sites": [["Cu", "8b", 0.25, 0.25, 0], ["Zn", "4a", 0, 0, 0.2111], ["Si", "4a", 0, 0, 0.7118], ["Te", "8c", 0, 0.2424, 0.852], ["S", "8d", 0.2293, 0, 0.5991]], "relaxed_in": "r²SCAN", "starting_structure": "a calculated one from the Open Quantum Materials Database"}, "values": {"electron_frohlich_coupling": 0.359, "electron_polaron_binding_meV": 10, "electron_polaron_mass_m_e": 0.32, "hole_frohlich_coupling": 0.476, "hole_polaron_binding_meV": 14, "hole_polaron_mass_m_e": 0.52, "mean_longitudinal_polar_phonon_meV": 28}, "ground_state": {"method": "r²SCAN", "program": "dft", "energy_above_hull_meV_per_atom": 81, "magnetic_order": "none"}, "notes_on_the_results": {"notes": ["ε∞ is 8.79 and ε₀ is 11.8, and 1/ε∞ − 1/ε₀, as a mean over directions, is 0.0286. The longitudinal polar modes that screen most lie between 8 and 54 meV. One mean stands for them only roughly.", "Electrons, at the zone-boundary point k = (1, 0, 0): the conductivity mass is 0.30, and α uses ⟨√m⟩² = 0.31. Summed over the polar modes, α is 0.36, and with a mean phonon of 28 meV the length √(ħ/2mω) is 20.9 Å. The polaron is bound by 10.1 meV, and its mass is 0.32. With the band's anisotropy, the coupling is taken to add to the polaron's mass as α = 0.40 would in a round band.", "Holes, at the zone-boundary point k = (1, 0, 0): the conductivity mass is 0.45, and α uses ⟨√m⟩² = 0.64. Summed over the polar modes, α is 0.48, and with a mean phonon of 28 meV the length √(ħ/2mω) is 14.5 Å. The polaron is bound by 13.5 meV, and its mass is 0.52. With the band's anisotropy, the coupling is taken to add to the polaron's mass as α = 0.77 would in a round band. By direction and band, the masses run from about 0.19 to 2.4 or more, so one mass stands for them only roughly. Another valley at Γ, 0.13 eV further from the gap, is left out.", "With so narrow a calculated gap, ε∞ and a light band's mass can be far off, and the polarons' values with them."]}, "run_times": {"this_property": ["r²SCAN DFPT Γ-point phonons, permittivity and Born charges with their ground state (8 atoms, 245 k-points, further k-points of its own for the field's response): 1.8 min on 16 vCPUs (Intel Xeon).", "r²SCAN single point with band energies, 5 runs (8 atoms, 128 k-points): from 6 s (bands at 1 k-point) to 13 s (bands at 56 k-points) on 4 vCPUs, summing to 50 s.", "Together these used 31 vCPU-minutes."]}}